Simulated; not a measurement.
{"material": "NiAl(110) on HfC(001) (rock salt structure)", "family": "metal films on conducting carbides and nitrides", "design": {"metal": "NiAl(110)", "substrate": "HfC(001)"}, "interface": "NiAl(110) on HfC(001) (rock salt structure)", "metal_structure": "caesium chloride", "model": "A clean film on a clean face, at 0 K. It is strained to a common cell with at least six of its atoms to a layer, and never to a smaller one or a multiple of that, even where the two lattices match, so it usually meets the face at many different sites. The work of adhesion is the work to part them, or twice the metal's surface energy if that is less. The contact angle follows from it by the Young–Dupré equation.", "method": "r²SCAN+rVV10 with PAW at 450 eV, in the DFT code. The learned potential PET-MAD searched for the face's reconstruction and the film's placing, and DFT relaxed the lowest that it found, with the ceramic's lower half held and the film's outer layers rigid. There is no dipole correction. Each material's crystal and surface energy, and an insulator's band edges, were calculated once beforehand, and aren't among this design's timed runs.", "check_against_measurements": {"summary": "The work of adhesion was compared with published wetting, mostly read at second hand (Samsonov 1980, Xiao 1996, Nicholas 1998, Frage 2002, and others). Nearly all is of liquid drops, whose works were divided by 0.78, the median ratio of the liquids' measured tensions to the calculated surface energies. Only six pairs on these crystals were scored, too few for a verdict. Changes between Ag, Cu, Co and Ni on TiN were 0.89 J/m² off, against 1.68 for predicting none. The one change of substrate was 2.7 J/m² off, against a single doubtful angle for Co on ZrN, so the least change is supported only for a change of metal. On TiN and TiC, Ag, Cu, Co and Sn came out 0.5 to 1.2 J/m² too high. Pairs that reacted in the laboratory or were disputed were left out, though some are allowed here, such as Co on TiC. The angle was not scored, and the height is unchecked. Those six are all on the rock salt structure. Two that were found later, Cu on Mo₂C and Ag on Ti₂SnC, were missed by 0.1 and 0.2 J/m². The second was calculated to wet fully, so its value is just twice silver's surface energy. The other structures are unchecked, as are films of Sb, Bi and compounds.", "properties": {"work of adhesion": {"bar": "missed, with an error in a change of 1.30 J/m² where at most 0.45 was allowed, on 4 independent changes where 8 were needed", "least_change_taken_as_resolved": "1.5 J/m²"}}}, "warnings": ["The film is perfectly ordered, and none of its elements is let gather at a face. Its contact angle is only formal."], "work_of_adhesion_J_per_m2": 2.36, "work_to_part_J_per_m2": 2.36, "work_to_part_before_sides_relax_J_per_m2": 3.26, "work_to_part_by_PET_MAD_J_per_m2": 1.82, "contact_angle_degrees": 80, "metal_surface_energy_J_per_m2": 2.0, "ceramic_surface_energy_mean_of_both_faces_J_per_m2": 2.18, "first_layer_above_highest_ceramic_atom_angstrom": 2.22, "first_layer_to_nearest_ceramic_atom": {"Al–C": {"least_angstrom": 2.09, "mean_angstrom": 2.63}, "Al–Hf": {"least_angstrom": 2.72, "mean_angstrom": 2.85}, "Ni–C": {"least_angstrom": 1.96, "mean_angstrom": 2.56}, "Ni–Hf": {"least_angstrom": 2.66, "mean_angstrom": 2.77}}, "in_the_top_angstrom_of_a_cell_of_the_bare_face": "1 C and 1 Hf", "area_angstrom2": 96.5, "film_principal_strains": [0.0526, -0.0076], "angle_as_laid_between_film_shortest_in_plane_bond_and_face_shortest_repeat_degrees": 24.4, "k_mesh": [4, 2, 1], "crystals": ["NiAl is indexed in Pm-3m, with a = 2.857 Å, as DFT relaxed it. It started from the Crystallography Open Database's entry 9008802, which PET-MAD relaxed first."], "structure_relaxed_by_PET_MAD": {"cell_angstrom": [[3.274, 6.548, 0.0], [-13.096, 3.274, 0.0], [0.0, 0.0, 26.345]], "elements": ["C", "C", "C", "C", "C", "C", "C", "C", "C", "Hf", "Hf", "Hf", "Hf", "Hf", "Hf", "Hf", "Hf", "Hf", "C", "C", "C", "C", "C", "C", "C", "C", "C", "Hf", "Hf", "Hf", "Hf", "Hf", "Hf", "Hf", "Hf", "Hf", "C", "C", "C", "C", "C", "C", "C", "C", "C", "Hf", "Hf", "Hf", "Hf", "Hf", "Hf", "Hf", "Hf", "Hf", "C", "C", "C", "C", "C", "C", "C", "C", "C", "Hf", "Hf", "Hf", "Hf", "Hf", "Hf", "Hf", "Hf", "Hf", "Al", "Al", "Al", "Al", "Al", "Al", "Al", "Al", "Ni", "Ni", "Ni", "Ni", "Ni", "Ni", "Ni", "Ni", "Al", "Al", "Al", "Al", "Al", "Al", "Al", "Al", "Ni", "Ni", "Ni", "Ni", "Ni", "Ni", "Ni", "Ni", "Al", "Al", "Al", "Al", "Al", "Al", "Al", "Al", "Ni", "Ni", "Ni", "Ni", "Ni", "Ni", "Ni", "Ni", "Al", "Al", "Al", "Al", "Al", "Al", "Al", "Al", "Ni", "Ni", "Ni", "Ni", "Ni", "Ni", "Ni", "Ni"], "positions_angstrom": [[-8.185, 4.911, 5.5], [-8.185, 8.185, 5.5], [-4.911, 4.911, 5.5], [-4.911, 8.185, 5.5], [-1.637, 4.911, 5.5], [-4.911, 1.636, 5.5], [-11.459, 4.911, 5.5], [1.637, 4.911, 5.5], [-1.637, 1.636, 5.5], [-9.822, 3.274, 5.581], [-9.822, 6.548, 5.581], [-6.548, 3.274, 5.581], [-6.548, 6.548, 5.581], [-3.274, 3.274, 5.581], [-3.274, 6.548, 5.581], [0.0, 0.0, 5.581], [0.0, 3.274, 5.581], [0.0, 6.548, 5.581], [-9.822, 3.274, 7.819], [-9.822, 6.548, 7.819], [-6.548, 3.274, 7.819], [-6.548, 6.548, 7.819], [-3.274, 3.274, 7.819], [-3.274, 6.548, 7.819], [0.0, 0.0, 7.819], [-0.0, 3.274, 7.819], [-0.0, 6.548, 7.819], [-8.185, 4.911, 7.819], [-8.185, 8.185, 7.819], [-4.911, 4.911, 7.819], [-4.911, 8.185, 7.819], [-1.637, 4.911, 7.819], [-4.911, 1.637, 7.819], [-11.459, 4.911, 7.819], [1.637, 4.911, 7.819], [-1.637, 1.637, 7.819], [-8.193, 4.895, 10.142], [-8.186, 8.179, 10.114], [-4.904, 4.911, 10.179], [-4.919, 8.183, 10.18], [-1.636, 4.916, 10.114], [-4.904, 1.649, 10.143], [-11.454, 4.902, 10.138], [1.638, 4.91, 10.126], [-1.641, 1.643, 10.138], [-9.814, 3.258, 10.113], [-9.824, 6.538, 10.113], [-6.547, 3.275, 10.141], [-6.533, 6.537, 10.133], [-3.279, 3.293, 10.114], [-3.286, 6.563, 10.133], [-0.0, 0.005, 10.114], [0.004, 3.274, 10.114], [0.005, 6.562, 10.114], [-9.857, 3.243, 12.545], [-9.824, 6.562, 12.425], [-6.548, 3.274, 12.449], [-6.589, 6.513, 12.443], [-3.238, 3.309, 12.532], [-3.234, 6.583, 12.442], [-0.004, 0.009, 12.405], [0.006, 3.266, 12.404], [0.003, 6.537, 12.429], [-8.199, 4.908, 12.355], [-8.219, 8.168, 12.291], [-4.884, 4.913, 12.465], [-4.935, 8.187, 12.467], [-1.599, 4.933, 12.292], [-4.894, 1.645, 12.36], [-11.459, 4.896, 12.346], [1.641, 4.915, 12.331], [-1.629, 1.658, 12.345], [-1.924, 1.246, 15.066], [-2.673, 3.874, 14.649], [-6.551, 3.276, 14.55], [-2.976, 6.76, 14.538], [-6.845, 6.328, 14.538], [-11.183, 5.294, 15.069], [-7.165, 9.201, 14.662], [1.633, 4.905, 15.053], [0.176, 0.07, 14.408], [-0.174, 3.203, 14.403], [-4.313, 2.16, 14.962], [-0.301, 6.24, 14.406], [-4.766, 5.09, 15.137], [-8.802, 4.371, 14.943], [-5.059, 7.996, 15.138], [-9.518, 6.85, 14.407], [-0.01, 1.631, 16.847], [-0.474, 4.484, 16.692], [-4.545, 3.601, 16.889], [-0.854, 7.257, 16.791], [-4.922, 6.543, 16.942], [-8.989, 5.822, 16.788], [-8.572, 2.939, 16.885], [-9.371, 8.601, 16.702], [1.44, 6.322, 16.92], [-2.255, 2.71, 16.855], [-6.339, 1.803, 16.758], [-2.709, 5.476, 16.776], [-6.776, 4.733, 16.75], [-10.865, 3.824, 16.855], [-7.138, 7.603, 16.769], [1.807, 3.483, 16.922], [-2.057, 1.22, 18.825], [-2.466, 4.085, 18.825], [-6.559, 3.267, 18.825], [-2.876, 6.95, 18.825], [-6.968, 6.131, 18.825], [-11.061, 5.313, 18.825], [-7.378, 8.996, 18.825], [1.626, 4.904, 18.825], [0.194, 0.197, 18.825], [-0.216, 3.062, 18.825], [-4.308, 2.244, 18.825], [-0.625, 5.927, 18.825], [-4.717, 5.108, 18.825], [-8.81, 4.29, 18.825], [-5.127, 7.973, 18.825], [-9.219, 7.155, 18.825], [-0.011, 1.63, 20.845], [-0.42, 4.494, 20.845], [-4.513, 3.676, 20.845], [-0.829, 7.359, 20.845], [-4.922, 6.541, 20.845], [-9.015, 5.722, 20.845], [-8.605, 2.857, 20.845], [-9.424, 8.587, 20.845], [1.421, 6.336, 20.845], [-2.262, 2.653, 20.845], [-6.354, 1.834, 20.845], [-2.671, 5.518, 20.845], [-6.764, 4.699, 20.845], [-10.856, 3.88, 20.845], [-7.173, 7.564, 20.845], [1.831, 3.471, 20.845]]}, "structure_relaxed_by_DFT": {"cell_angstrom": [[3.274, 6.548, 0.0], [-13.096, 3.274, 0.0], [0.0, 0.0, 26.345]], "elements": ["C", "C", "C", "C", "C", "C", "C", "C", "C", "Hf", "Hf", "Hf", "Hf", "Hf", "Hf", "Hf", "Hf", "Hf", "C", "C", "C", "C", "C", "C", "C", "C", "C", "Hf", "Hf", "Hf", "Hf", "Hf", "Hf", "Hf", "Hf", "Hf", "C", "C", "C", "C", "C", "C", "C", "C", "C", "Hf", "Hf", "Hf", "Hf", "Hf", "Hf", "Hf", "Hf", "Hf", "C", "C", "C", "C", "C", "C", "C", "C", "C", "Hf", "Hf", "Hf", "Hf", "Hf", "Hf", "Hf", "Hf", "Hf", "Al", "Al", "Al", "Al", "Al", "Al", "Al", "Al", "Ni", "Ni", "Ni", "Ni", "Ni", "Ni", "Ni", "Ni", "Al", "Al", "Al", "Al", "Al", "Al", "Al", "Al", "Ni", "Ni", "Ni", "Ni", "Ni", "Ni", "Ni", "Ni", "Al", "Al", "Al", "Al", "Al", "Al", "Al", "Al", "Ni", "Ni", "Ni", "Ni", "Ni", "Ni", "Ni", "Ni", "Al", "Al", "Al", "Al", "Al", "Al", "Al", "Al", "Ni", "Ni", "Ni", "Ni", "Ni", "Ni", "Ni", "Ni"], "positions_angstrom": [[-8.185, 4.911, 5.5], [-8.185, 8.185, 5.5], [-4.911, 4.911, 5.5], [-4.911, 8.185, 5.5], [-1.637, 4.911, 5.5], [-4.911, 1.636, 5.5], [-11.459, 4.911, 5.5], [1.637, 4.911, 5.5], [-1.637, 1.636, 5.5], [-9.822, 3.274, 5.581], [-9.822, 6.548, 5.581], [-6.548, 3.274, 5.581], [-6.548, 6.548, 5.581], [-3.274, 3.274, 5.581], [-3.274, 6.548, 5.581], [0.0, 0.0, 5.581], [0.0, 3.274, 5.581], [0.0, 6.548, 5.581], [-9.822, 3.274, 7.819], [-9.822, 6.548, 7.819], [-6.548, 3.274, 7.819], [-6.548, 6.548, 7.819], [-3.274, 3.274, 7.819], [-3.274, 6.548, 7.819], [0.0, 0.0, 7.819], [0.0, 3.274, 7.819], [0.0, 6.548, 7.819], [-8.185, 4.911, 7.819], [-8.185, 8.185, 7.819], [-4.911, 4.911, 7.819], [-4.911, 8.185, 7.819], [-1.637, 4.911, 7.819], [-4.911, 1.637, 7.819], [-11.459, 4.911, 7.819], [1.637, 4.911, 7.819], [-1.637, 1.637, 7.819], [-8.19, 4.895, 10.137], [-8.182, 8.179, 10.11], [-4.906, 4.915, 10.166], [-4.917, 8.18, 10.166], [-1.641, 4.917, 10.109], [-4.907, 1.653, 10.138], [-11.454, 4.906, 10.119], [1.636, 4.911, 10.108], [-1.642, 1.642, 10.119], [-9.82, 3.263, 10.104], [-9.828, 6.536, 10.106], [-6.548, 3.274, 10.137], [-6.538, 6.539, 10.128], [-3.277, 3.284, 10.104], [-3.285, 6.557, 10.128], [-0.004, -0.0, 10.107], [0.003, 3.273, 10.107], [0.005, 6.559, 10.107], [-9.861, 3.237, 12.52], [-9.818, 6.563, 12.406], [-6.549, 3.273, 12.462], [-6.587, 6.508, 12.461], [-3.236, 3.311, 12.516], [-3.237, 6.586, 12.461], [0.001, 0.008, 12.377], [-0.003, 3.264, 12.378], [-0.006, 6.532, 12.407], [-8.202, 4.912, 12.374], [-8.218, 8.169, 12.303], [-4.889, 4.905, 12.476], [-4.936, 8.191, 12.476], [-1.606, 4.925, 12.303], [-4.895, 1.635, 12.377], [-11.461, 4.898, 12.353], [1.636, 4.91, 12.344], [-1.636, 1.648, 12.352], [-1.901, 1.266, 15.074], [-2.65, 3.881, 14.682], [-6.552, 3.271, 14.557], [-2.966, 6.769, 14.559], [-6.865, 6.32, 14.56], [-11.205, 5.274, 15.075], [-7.189, 9.201, 14.69], [1.632, 4.907, 15.066], [0.146, 0.055, 14.336], [-0.153, 3.214, 14.336], [-4.306, 2.164, 14.951], [-0.27, 6.257, 14.366], [-4.758, 5.086, 15.126], [-8.806, 4.371, 14.942], [-5.075, 8.002, 15.125], [-9.558, 6.835, 14.367], [-0.007, 1.632, 16.85], [-0.47, 4.469, 16.68], [-4.57, 3.594, 16.873], [-0.852, 7.247, 16.772], [-4.918, 6.543, 16.92], [-8.986, 5.836, 16.769], [-8.542, 2.945, 16.872], [-9.366, 8.616, 16.682], [1.419, 6.33, 16.914], [-2.302, 2.702, 16.864], [-6.339, 1.78, 16.74], [-2.722, 5.458, 16.774], [-6.772, 4.759, 16.738], [-10.81, 3.836, 16.864], [-7.114, 7.626, 16.775], [1.838, 3.483, 16.914], [-2.054, 1.222, 18.807], [-2.464, 4.087, 18.807], [-6.556, 3.269, 18.807], [-2.873, 6.952, 18.807], [-6.965, 6.133, 18.807], [-11.058, 5.315, 18.807], [-7.375, 8.998, 18.807], [1.629, 4.906, 18.807], [0.197, 0.199, 18.807], [-0.212, 3.064, 18.807], [-4.305, 2.246, 18.807], [-0.622, 5.929, 18.807], [-4.714, 5.11, 18.807], [-8.807, 4.292, 18.807], [-5.124, 7.975, 18.807], [-9.216, 7.157, 18.807], [-0.008, 1.632, 20.828], [-0.417, 4.496, 20.828], [-4.51, 3.678, 20.828], [-0.826, 7.361, 20.828], [-4.919, 6.543, 20.828], [-9.012, 5.724, 20.828], [-8.602, 2.859, 20.828], [-9.421, 8.589, 20.828], [1.424, 6.338, 20.828], [-2.259, 2.655, 20.828], [-6.352, 1.836, 20.828], [-2.668, 5.52, 20.828], [-6.761, 4.701, 20.828], [-10.853, 3.882, 20.828], [-7.17, 7.566, 20.828], [1.834, 3.473, 20.828]]}, "run_times": ["search of a film's placings with PET-MAD (136 atoms): 164 s on 16 vCPUs (AMD EPYC).", "r²SCAN+rVV10 relaxation of a slab, 5 runs (64 to 136 atoms): 55 to 886 s each on 16 vCPUs (AMD EPYC, Intel Xeon)."]}